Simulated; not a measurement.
{"property": "how strain changes a hop's barrier", "host": "zinc-blende GaAs", "formula": "GaAs", "defect": "P on a site of As paired with a vacancy of As", "symbol": "P_As–v_As", "method": "Plane-wave PAW DFT, in a supercell of 256 sites with one k-point away from Γ, Gaussian smearing of 0.01 eV and no symmetry, at 0 K and without vibrations, dispersion or spin–orbit coupling. The starts are the lowest form and the highest saddle of the lowest path for long-range travel that a search with elastic bands had found in r²SCAN, without strain and with an older build. That path keeps the vacancy within 5.6 Å of the guest. r²SCAN relaxed the atoms to 0.005 eV/Å without strain, and to 0.01 at each strain of the series. The saddle, to twice those forces, came from a minimum-mode search that tested its curvature and order once but not its ends, and was mostly followed by relaxations across that mode and our own Newton steps along it. HSE06 and PBEsol each moved the atoms again, without strain. Each method has its own lattice and elastic constants, and its cutoff's middle is 450 eV in r²SCAN, 390 eV in HSE06 and 390 eV in PBEsol. Each relaxed cell was searched for lower electronic states. A strained one starts from the unstrained structure and magnetic order, so another form may come lower under strain. Dipoles come from the stress less the perfect supercell's, averaged over the defect's own symmetry. Charged formation energies have Kumagai and Oba's correction, with r²SCAN's static permittivity and its slope in the strain. Their dipoles take the band edge's own slope, in place of the program's estimated offset. A barrier is a plain difference of energies.", "known_error": "This kind missed its check against measurements. The main methods missed five measured migration volumes, all small, by 93% of their mean size on average. Only one was in a host with a gap, germanium, where r²SCAN has the right sign but over twice the size. No saddle's anisotropy was checked. A migration volume can depend on the supercell's size, mostly in oxides and Ge. In r²SCAN a larger supercell changed 13 of 77 migration volumes by over 10% and 0.5 Å³, with a median of 19% among those. Ten of them were among the 32 in oxides, and two among the five in Ge.", "definitions": "Strain and stress are positive in tension. The conventional cell's a lies along x and its b in the plane of x and y, and tensors are listed as xx, yy, zz, yz, xz and xy. The elastic dipole is minus the formation energy's slope in the strain, with the atoms' chemical potentials fixed. The relaxation volume is that energy's slope in the pressure, where 1 Å³ is 6.24 meV/GPa. It's the crystal's change of volume at a fixed number of sites. An atom's listed neighbours are only its nearest, and may leave out bonds that are over about a tenth longer. So these volumes and the series leave out the new site that a vacancy's atom may take elsewhere, which its formation volume and enthalpy would include. A charged defect's values depend on where its electrons go, and have the Fermi level tied to the valence band's top unless they name the conduction band. Where a strain splits either edge, dipoles and slopes take its mean. The barrier is the saddle's energy over the lowest form's, which needn't lie beside it, and leaves out the defect's formation. The migration dipole is the saddle's less the mean over the lowest form's orientations, and a positive migration volume means that pressure raises the barrier. Under biaxial strain the crystal is a film on the named plane with a free face, and under uniaxial stress a bar along the named direction with free sides, both by linear elasticity. Slopes are for the printed orientation under each equivalent plane or direction. The series takes at each sign the one that lowers the energy most, as if the defect could turn, and does so for the form and the saddle separately, so it gives the easiest copy of this hop, which needn't be enough for long-range travel. The barrier's slopes hold only while a strain splits the lowest form's orientations by less than kT.", "notes": ["This charge needn't be the stable one at a given Fermi level.", "The series changes the barrier by more than the margin at which the search met another form. No such rival was strained, so at the larger strains this needn't be the barrier to travel."], "host_crystal": {"space_group": "F-43m", "a_b_c_Å": {"r²SCAN": [5.668, 5.668, 5.668], "HSE06": [5.684, 5.684, 5.684], "PBEsol": [5.659, 5.659, 5.659]}, "volume_per_atom_Å3": {"r²SCAN": 22.76, "HSE06": 22.95, "PBEsol": 22.66}, "bulk_modulus_GPa": {"r²SCAN": 72, "HSE06": 72, "PBEsol": 69}, "elastic_constants_in_r²SCAN_GPa": {"C11": 117, "C12": 50, "C44": 60}, "band_gap_eV": {"r²SCAN": 0.96, "HSE06": 1.28, "PBEsol": 0.43}, "gap_under_pressure_meV_per_GPa": {"r²SCAN": 110.7, "HSE06": 117.0, "PBEsol": 107.0}}, "lowest_form": {"charge": -1, "net_spin_μB": 0, "structure_in_r²SCAN": {"point_group_within_0.04_Å": "1", "in_words": "One P has 4 Ga at 2.37 to 2.42 Å, and lies on a site of As, which in the perfect crystal has 4 neighbours at a mean 2.45 Å. A site of As, which in the perfect crystal has 4 neighbours at a mean 2.45 Å, is empty, with 4 Ga at 2.04 to 2.12 Å from its middle. The host's other largest moves are Ga by 0.64 Å, Ga by 0.62 Å, Ga by 0.61 Å and Ga by 0.60 Å.", "nearest_atoms_Å": ["P 1.45 -1.40 0.02", "Ga 0.07 2.36 0.96", "Ga -2.95 0.42 0.97", "Ga -2.96 2.40 -1.00", "Ga 0.12 0.35 -0.99", "Ga 2.85 -0.09 1.41", "Ga 2.79 -2.78 -1.38", "Ga 0.00 -2.72 1.36"]}, "Bader_charges_and_volumes_in_r²SCAN": "P -0.91 e and 26.7 Å³; the perfect host's As -0.77 e and 28.9 Å³; the perfect host's Ga +0.77 e and 16.6 Å³", "elastic_dipole_eV": {"r²SCAN": [-4.2, -18.6, -18.4, 0.0, 0.1, -0.5], "HSE06": [-4.1, -18.8, -18.7, 0.0, 0.1, -0.5], "PBEsol": [-6.3, -18.7, -18.6, 0.0, 0.1, -0.6]}, "relaxation_volume_Å3": {"r²SCAN": -30.3, "HSE06": -30.8, "PBEsol": -33.6}, "relaxation_volume_with_the_Fermi_level_at_the_conduction_band_Å3": {"r²SCAN": -48.1, "HSE06": -49.6, "PBEsol": -50.7}}, "saddle": {"charge": -1, "net_spin_μB": 0, "structure_in_r²SCAN": {"point_group_within_0.04_Å": "1", "in_words": "One P lies between the sites, with 3 Ga at 2.37 to 2.47 Å and 1 Ga at 2.76 Å. A site of As, which in the perfect crystal has 4 neighbours at a mean 2.45 Å, is empty, with 2 Ga at 1.92 to 2.04 Å, 1 Ga at 2.50 Å and 1 Ga at 3.15 Å from its middle. A site of As, which in the perfect crystal has 4 neighbours at a mean 2.45 Å, is empty, with 2 Ga at 1.98 to 2.06 Å, 1 Ga at 2.27 Å and 1 Ga at 2.90 Å from its middle. The host's other largest moves are Ga by 0.76 Å, Ga by 0.57 Å, Ga by 0.56 Å and Ga by 0.46 Å.", "nearest_atoms_Å": ["P 0.36 -0.12 0.31", "Ga 2.26 -2.57 -1.23", "Ga -0.69 0.61 -1.68", "Ga -0.04 -2.46 0.99", "Ga -2.61 2.49 -1.64", "Ga -0.10 2.43 1.26", "Ga 2.54 0.23 1.27", "Ga -3.21 -0.20 1.58"]}, "Bader_charges_and_volumes_in_r²SCAN": "P -0.82 e and 26.6 Å³", "elastic_dipole_eV": {"r²SCAN": [-11.2, -15.3, -0.9, -0.4, 3.4, 5.4], "HSE06": [-10.9, -16.0, -0.8, -0.6, 3.0, 5.4], "PBEsol": [-12.5, -16.2, -3.2, -0.4, 3.3, 4.7]}, "relaxation_volume_Å3": {"r²SCAN": -20.2, "HSE06": -20.5, "PBEsol": -24.6}, "relaxation_volume_with_the_Fermi_level_at_the_conduction_band_Å3": {"r²SCAN": -37.9, "HSE06": -39.3, "PBEsol": -41.8}}, "hop": {"largest_moves_between_its_ends": "P by (-1.7, 1.8, 0.7) Å", "barrier_eV": {"r²SCAN": 2.38, "HSE06": 2.39, "PBEsol": 2.09}, "migration_dipole_eV": {"r²SCAN": [2.5, -1.6, 12.9, -0.4, 3.4, 5.4], "HSE06": [3.0, -2.2, 13.1, -0.6, 3.0, 5.4], "PBEsol": [2.0, -1.7, 11.3, -0.4, 3.3, 4.7]}, "migration_volume_Å3": {"r²SCAN": 10.1, "HSE06": 10.3, "PBEsol": 8.9}, "slopes_of_the_barrier": {"meV_per_%_of_biaxial_strain": {"(0 0 1)": {"r²SCAN": 101, "HSE06": 103, "PBEsol": 98}, "(0 1 0)": {"r²SCAN": -167, "HSE06": -179, "PBEsol": -148}, "(1 0 0)": {"r²SCAN": -91, "HSE06": -84, "PBEsol": -78}}, "meV_per_%_of_strain_under_uniaxial_stress": {"[1 1 0]": {"r²SCAN": -6, "HSE06": -5, "PBEsol": -1}, "[1 -1 0]": {"r²SCAN": 105, "HSE06": 106, "PBEsol": 96}, "[1 0 -1]": {"r²SCAN": -47, "HSE06": -57, "PBEsol": -38}, "[0 1 1]": {"r²SCAN": -40, "HSE06": -35, "PBEsol": -34}, "[0 1 -1]": {"r²SCAN": -49, "HSE06": -47, "PBEsol": -42}, "[1 0 1]": {"r²SCAN": -117, "HSE06": -118, "PBEsol": -106}}}, "classical_rates_with_an_assumed_prefactor_of_1e13_per_s": {"at_400_°C": {"log10_of_hops_per_s": {"r²SCAN": -4.8, "HSE06": -4.9, "PBEsol": -2.6}, "factor_at_1_GPa_of_pressure": {"r²SCAN": 0.34, "HSE06": 0.33, "PBEsol": 0.38}, "range_of_the_methods_in_decades": 2.3}}}, "agreement_of_the_methods": "Each of the defect's volumes and slopes has 3 methods. Of the 13 that aren't close to zero, they agree on every sign, and their range is a median 13% of the largest size.", "series_in_r²SCAN": {"hydrostatic_pressure": {"volume_change_%": [-1.5, 0.0, 1.5], "pressure_GPa": [1.13, 0.0, -1.05], "lowest_form": {"mean_distance_from_P_to_its_4_nearest_Ga_Å": [2.375, 2.386, 2.397], "mean_distance_from_an_empty_site_of_As_to_its_neighbours_Å": [2.041, 2.066, 2.092]}, "saddle": {"mean_distance_from_P_to_its_3_nearest_Ga_Å": [2.404, 2.416, 2.429], "mean_distance_from_an_empty_site_of_As_to_its_neighbours_Å": [2.328, 2.353, 2.378]}, "barrier_eV": [2.451, 2.383, 2.314]}, "biaxial_strain_on_(0 0 1)_unless_another_is_named": {"strain_%": [-2.0, -1.0, 0.0, 1.0, 2.0], "stress_GPa": [-2.68, -1.29, 0.0, 1.2, 2.31], "volume_change_per_unit_strain": 1.15, "lowest_form": {"plane": ["(1 0 0)", "(1 0 0)", null, "(0 1 0)", "(0 1 0)"], "mean_distance_from_P_to_its_4_nearest_Ga_Å": [2.369, 2.378, 2.386, 2.394, 2.401], "mean_distance_from_an_empty_site_of_As_to_its_neighbours_Å": [2.048, 2.055, 2.066, 2.091, 2.115]}, "saddle": {"plane": ["(0 0 1)", "(0 0 1)", null, "(0 1 0)", "(0 1 0)"], "mean_distance_from_P_to_its_3_nearest_Ga_Å": [2.411, 2.412, 2.416, 2.433, 2.457], "mean_distance_from_an_empty_site_of_As_to_its_neighbours_Å": [2.317, 2.336, 2.353, 2.376, 2.389]}, "barrier_eV": [2.514, 2.455, 2.383, 2.293, 2.196]}, "uniaxial_stress_along_[1 1 0]_unless_another_is_named": {"strain_%": [-1.0, 0.0, 1.0], "stress_GPa": [-1.26, 0.0, 1.19], "volume_change_per_unit_strain": 0.56, "lowest_form": {"direction": ["[0 1 1]", null, "[1 -1 0]"], "mean_distance_from_P_to_its_4_nearest_Ga_Å": [2.382, 2.386, 2.389], "mean_distance_from_an_empty_site_of_As_to_its_neighbours_Å": [2.061, 2.066, 2.077]}, "saddle": {"direction": ["[1 -1 0]", null, "[1 0 1]"], "mean_distance_from_P_to_its_3_nearest_Ga_Å": [2.415, 2.416, 2.425], "mean_distance_from_an_empty_site_of_As_to_its_neighbours_Å": [2.346, 2.353, 2.361]}, "barrier_eV": [2.367, 2.383, 2.315]}}, "run_times": ["r²SCAN relaxation and search for lower states of the perfect supercell, in the DFT code (256 atoms): 281 s on 32 vCPUs (AMD EPYC).", "r²SCAN relaxation and search for lower states, in the DFT code (255 atoms): 316 s on 32 vCPUs (AMD EPYC).", "r²SCAN relaxations and searches for lower states under strain of the perfect supercell, in the DFT code, 7 runs (256 atoms): 481 to 864 s each on 32 vCPUs (AMD EPYC, Intel Xeon).", "r²SCAN relaxations and searches for lower states under strain, in the DFT code (255 atoms): 2,320 s on 32 vCPUs (AMD EPYC).", "r²SCAN saddle search and search for lower states, in the DFT code (255 atoms): 1,556 s on 32 vCPUs (AMD EPYC).", "r²SCAN saddle searches and searches for lower states under strain, in the DFT code (255 atoms): 8,323 s on 32 vCPUs (AMD EPYC).", "HSE06 relaxation and search for lower states of the perfect supercell, in the DFT code (256 atoms): 90 s on one H200.", "HSE06 relaxation and search for lower states, in the DFT code (255 atoms): 99 s on one H200.", "HSE06 saddle search and search for lower states, in the DFT code (255 atoms): 146 s on one H200.", "PBEsol relaxation and search for lower states of the perfect supercell, in the DFT code (256 atoms): 171 s on 32 vCPUs (AMD EPYC).", "PBEsol relaxation and search for lower states, in the DFT code (255 atoms): 344 s on 32 vCPUs (AMD EPYC).", "PBEsol saddle search and search for lower states, in the DFT code (255 atoms): 437 s on 32 vCPUs (AMD EPYC)."]}